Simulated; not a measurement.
{"formula": "CsLi2BS3", "space_group": "Pnma", "property": "dielectric response", "method": {"name": "r²SCAN perturbation theory, at 0 K", "program": "dft", "known_error": "In our tests against measurements, in r²SCAN, electronic permittivities of main-group and closed-shell compounds were typically 4% too high (65 crystals), and static ones under 20 were 4% off (85, mostly measured at room temperature)."}, "notes": ["The indices and the reflectance, at normal incidence, hold well below the gap and above the vibrations, and the polarisability is by Clausius and Mossotti's relation. A single permittivity is a mean over directions, and the single index and the reflectance follow from the mean electronic permittivity. The principal indices are listed lowest first, and the birefringence is their spread.", "Tensors have x along a and y in the plane of a and b, and a Born tensor is that of the atom at its site's listed position, with a row for each direction of the field. An element's sites are numbered in the structure's order.", "The listed frequencies are harmonic, at Γ and transverse, with each degenerate set given once. Stability away from Γ wasn't calculated.", "The remaining notes are on the crystal's structure and ground state.", "The gap in r²SCAN is typically 20 to 30% too narrow, by our tests."], "structure": {"cell": {"a": 10.023, "b": 8.005, "c": 8.074}, "sites": [["Cs", "4c", 0.0053, 0.25, 0.0578], ["Li", "8d", 0.1319, 0.038, 0.5356], ["B", "4c", 0.3316, 0.25, 0.846], ["S", "4c", 0.4596, 0.25, 0.0106], ["S", "8d", 0.23, 0.549, 0.2749]], "relaxed_in": "r²SCAN", "starting_structure": "a measured one from the Crystallography Open Database"}, "values": {"static_permittivity": 7.63, "electronic_permittivity": 3.42, "ionic_permittivity": 4.21, "refractive_index": 1.85, "principal_refractive_indices": [1.81, 1.817, 1.922], "birefringence": 0.112, "reflectance_below_the_gap": 0.089, "electronic_polarisability_Å3_per_formula_unit": 17.3, "static_permittivity_tensor": [[7.53, 0, 0], [0, 8.76, 0], [0, 0, 6.6]], "electronic_permittivity_tensor": [[3.28, 0, 0], [0, 3.69, 0], [0, 0, 3.3]], "born_charges_e": [{"site": "Cs", "mean": 1.36, "tensor": [[1.38, 0, -0.14], [0, 1.2, 0], [0.1, 0, 1.49]]}, {"site": "Li", "mean": 0.96, "tensor": [[0.93, -0.21, 0.17], [-0.05, 1.03, 0.33], [0.12, 0.3, 0.93]]}, {"site": "B", "mean": 1.39, "tensor": [[0.91, 0, 1.22], [0, 2.45, 0], [1.16, 0, 0.8]]}, {"site": "S1", "mean": -1.55, "tensor": [[-1.67, 0, -0.63], [0, -1.48, 0], [-0.58, 0, -1.49]]}, {"site": "S2", "mean": -1.56, "tensor": [[-1.24, 0.3, 0.27], [0.39, -2.11, -0.36], [0.26, -0.33, -1.33]]}], "infrared_active_frequencies_cm-1": [45, 49, 53, 60, 61, 75, 95, 110, 137, 147, 151, 247, 256, 279, 285, 297, 299, 363, 386, 390, 395, 402, 408, 456, 468, 472, 480, 804, 815, 862], "permittivity_that_each_adds": [1.03, 0.0, 0.01, 0.12, 0.86, 0.64, 0.06, 0.22, 0.04, 0.09, 0.01, 0.06, 0.03, 0.06, 0.04, 0.01, 0.01, 0.29, 0.19, 0.09, 0.1, 0.0, 0.0, 0.0, 0.02, 0.0, 0.0, 0.05, 0.04, 0.1], "other_optical_frequencies_cm-1": [32, 37, 38, 47, 48, 52, 55, 56, 59, 62, 81, 91, 92, 102, 107, 108, 108, 116, 121, 157, 168, 171, 239, 246, 261, 268, 272, 284, 289, 306, 317, 324, 337, 349, 360, 363, 364, 414, 423, 425, 426, 441, 463, 471, 473, 484, 795, 805, 850, 873, 876], "highest_polar_longitudinal_frequency_cm-1": 900}, "ground_state": {"method": "r²SCAN", "program": "dft", "energy_above_hull_meV_per_atom": 0, "magnetic_order": "none"}, "notes_on_the_results": {"notes": ["Of the 4.21 that the ions add to the mean permittivity, 1.03 comes from the vibration at 45 cm⁻¹ (kinetic energy 46% Cs and 43% S), 0.86 from that at 61 cm⁻¹ (47% Cs and 43% S) and 0.64 from that at 75 cm⁻¹ (48% Cs and 43% S). The polar vibrations' mean frequency, weighted by what each adds and taken over inverse squares, is 67 cm⁻¹.", "The lowest optical vibration's kinetic energy is 98% Cs, and the highest one's 85% B and 15% S.", "The structure's symmetry forbids piezoelectricity."]}, "run_times": {"this_property": ["r²SCAN DFPT Γ-point phonons, permittivity and Born charges with their ground state (28 atoms, 3×3×3 k-mesh, further k-points of its own for the field's response): 85 s on 16 vCPUs (Intel Xeon)."]}}